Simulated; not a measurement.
{"formula": "Ba2ZnS3", "space_group": "Pnma", "property": "Raman spectrum", "method": {"name": "harmonic modes at Γ, from force constants by displacements in r²SCAN+rVV10, and Born charges and Raman tensors by perturbation theory in r²SCAN, with Placzek's formula for a powder's areas at 532 nm and 300 K, off resonance", "program": "The DFT code, with our own scripts for the modes, their symmetries and their areas", "known_error": "In our tests on 40 insulators, half of 110 measured Raman lines were met within 1.4%, and nine in ten within 7%; the line of largest area was the one that is measured strongest in 8 of 10 crystals (whose spectra we took from memory), and no efficiency was set against a measured one."}, "notes": ["Strongest means of largest area. Widths aren't calculated, and a narrow line may stand taller.", "Only a few kinds of bond are examined in naming a mode's motion, so it may also stretch others.", "The remaining notes are on the crystal's structure and ground state.", "The gap in r²SCAN+rVV10 is typically 20 to 30% too narrow, by our tests."], "caution": "Some of these results are doubtful; see the notes after them.", "structure": {"cell": {"a": 12.024, "b": 4.188, "c": 12.596}, "sites": [["Ba", "4c", 0.0114, 0.25, 0.1741], ["Ba", "4c", 0.1732, 0.25, 0.5184], ["Zn", "4c", 0.2551, 0.25, 0.804], ["S", "4c", 0.1354, 0.25, 0.9474], ["S", "4c", 0.2759, 0.25, 0.2091], ["S", "4c", 0.44, 0.25, 0.8602]], "relaxed_in": "r²SCAN+rVV10", "starting_structure": "a measured one from the Crystallography Open Database"}, "values": {"lines_allowed_by_symmetry": 36, "strongest_line_cm-1": 313, "strongest_line_percent_of_area": 14, "strongest_line_efficiency_1e-9_per_cm_per_sr": 83, "total_efficiency_1e-9_per_cm_per_sr": 610, "lines": [{"frequency_cm-1": 46, "symmetry": "B1g", "area_percent_of_strongest": null, "kinetic_energy_and_motion": "Ba 69%, S 18%"}, {"frequency_cm-1": 55, "symmetry": "B3g", "area_percent_of_strongest": 90, "kinetic_energy_and_motion": "Ba 63%, Zn 22%"}, {"frequency_cm-1": 59, "symmetry": "Ag", "area_percent_of_strongest": 53, "kinetic_energy_and_motion": "Ba 65%, Zn 20%, S 16%"}, {"frequency_cm-1": 64, "symmetry": "B3g", "area_percent_of_strongest": "<1", "kinetic_energy_and_motion": "Ba 90%"}, {"frequency_cm-1": 65, "symmetry": "Ag", "area_percent_of_strongest": 31, "kinetic_energy_and_motion": "Ba 63%, Zn 19%, S 18%"}, {"frequency_cm-1": 71, "symmetry": "Ag", "area_percent_of_strongest": 72, "kinetic_energy_and_motion": "Ba 90%"}, {"frequency_cm-1": 73, "symmetry": "B2g", "area_percent_of_strongest": 2, "kinetic_energy_and_motion": "Ba 91%"}, {"frequency_cm-1": 77, "symmetry": "B1g", "area_percent_of_strongest": 16, "kinetic_energy_and_motion": "Ba 99%"}, {"frequency_cm-1": 89, "symmetry": "B2g", "area_percent_of_strongest": 5, "kinetic_energy_and_motion": "Ba 93%"}, {"frequency_cm-1": 91, "symmetry": "B1g", "area_percent_of_strongest": 10, "kinetic_energy_and_motion": "Zn 69%, Ba 20%"}, {"frequency_cm-1": 92, "symmetry": "B2g", "area_percent_of_strongest": "<1", "kinetic_energy_and_motion": "Ba 94%"}, {"frequency_cm-1": 97, "symmetry": "B3g", "area_percent_of_strongest": 7, "kinetic_energy_and_motion": "Zn 60%, Ba 32%"}, {"frequency_cm-1": 105, "symmetry": "Ag", "area_percent_of_strongest": 1, "kinetic_energy_and_motion": "Ba 64%, Zn 29%"}, {"frequency_cm-1": 109, "symmetry": "B2g", "area_percent_of_strongest": 2, "kinetic_energy_and_motion": "Zn 50%, Ba 29%, S 21%"}, {"frequency_cm-1": 111, "symmetry": "B2g", "area_percent_of_strongest": 42, "kinetic_energy_and_motion": "Zn 63%, S 24%"}, {"frequency_cm-1": 122, "symmetry": "Ag", "area_percent_of_strongest": 32, "kinetic_energy_and_motion": "Zn 35%, Ba 35%, S 30%"}, {"frequency_cm-1": 127, "symmetry": "B2g", "area_percent_of_strongest": 6, "kinetic_energy_and_motion": "Ba 61%, Zn 28%"}, {"frequency_cm-1": 127, "symmetry": "Ag", "area_percent_of_strongest": 11, "kinetic_energy_and_motion": "Ba 63%, Zn 21%, S 17%"}, {"frequency_cm-1": 166, "symmetry": "B3g", "area_percent_of_strongest": 7, "kinetic_energy_and_motion": "S 88%"}, {"frequency_cm-1": 166, "symmetry": "B1g", "area_percent_of_strongest": "<1", "kinetic_energy_and_motion": "S 85%"}, {"frequency_cm-1": 170, "symmetry": "Ag", "area_percent_of_strongest": "<1", "kinetic_energy_and_motion": "S 88%"}, {"frequency_cm-1": 170, "symmetry": "B1g", "area_percent_of_strongest": 20, "kinetic_energy_and_motion": "S 95%"}, {"frequency_cm-1": 173, "symmetry": "B3g", "area_percent_of_strongest": 2, "kinetic_energy_and_motion": "S 89%"}, {"frequency_cm-1": 190, "symmetry": "B2g", "area_percent_of_strongest": "<1", "kinetic_energy_and_motion": "S 96%"}, {"frequency_cm-1": 204, "symmetry": "Ag", "area_percent_of_strongest": 14, "kinetic_energy_and_motion": "S 84%"}, {"frequency_cm-1": 207, "symmetry": "B2g", "area_percent_of_strongest": 11, "kinetic_energy_and_motion": "S 91%"}, {"frequency_cm-1": 214, "symmetry": "Ag", "area_percent_of_strongest": 14, "kinetic_energy_and_motion": "S 69%, Zn 30%"}, {"frequency_cm-1": 215, "symmetry": "B3g", "area_percent_of_strongest": 11, "kinetic_energy_and_motion": "S 92%; stretches Zn–S"}, {"frequency_cm-1": 215, "symmetry": "B1g", "area_percent_of_strongest": "<1", "kinetic_energy_and_motion": "S 89%; stretches Zn–S"}, {"frequency_cm-1": 236, "symmetry": "B2g", "area_percent_of_strongest": 8, "kinetic_energy_and_motion": "S 95%"}, {"frequency_cm-1": 244, "symmetry": "Ag", "area_percent_of_strongest": 56, "kinetic_energy_and_motion": "S 93%"}, {"frequency_cm-1": 266, "symmetry": "B2g", "area_percent_of_strongest": "<1", "kinetic_energy_and_motion": "S 84%"}, {"frequency_cm-1": 295, "symmetry": "Ag", "area_percent_of_strongest": 80, "kinetic_energy_and_motion": "S 84%; stretches Zn–S"}, {"frequency_cm-1": 304, "symmetry": "B2g", "area_percent_of_strongest": 16, "kinetic_energy_and_motion": "S 78%, Zn 21%; stretches Zn–S"}, {"frequency_cm-1": 313, "symmetry": "Ag", "area_percent_of_strongest": 100, "kinetic_energy_and_motion": "S 85%; stretches Zn–S"}, {"frequency_cm-1": 321, "symmetry": "B2g", "area_percent_of_strongest": 9, "kinetic_energy_and_motion": "S 82%, Zn 17%; stretches Zn–S"}], "optical_modes_by_where_symmetry_allows_them": {"Raman": "12Ag + 6B1g + 12B2g + 6B3g", "infrared": "11B1u + 5B2u + 11B3u", "neither Raman nor infrared": "6Au"}, "mean_electronic_permittivity": 5.01}, "ground_state": {"method": "r²SCAN+rVV10", "program": "dft", "energy_above_hull_meV_per_atom": 0, "magnetic_order": "none"}, "notes_on_the_results": {"notes": ["Its lines under 50 cm⁻¹ aren't counted among the strongest, in the shares or in the efficiencies. They lie close to the laser's own line, and their areas go nearly as the inverse square of an unsure frequency. As calculated, and in percent of the strongest line above 50 cm⁻¹, the area is 1 at 46 cm⁻¹.", "The line at 55 cm⁻¹ is 90% as strong as the strongest, so a small error could make them change places.", "In the vibration at 313 cm⁻¹, with the largest move of an atom taken as 0.1 Å, the first-order changes of length include 0.00 to +0.13 Å for Zn–S (2.31 to 2.44 Å long, and changing most at 2.31) and −0.10 to +0.03 Å for Ba–S (3.14 to 3.24 Å long, and changing most at 3.22).", "For the three strongest lines above 50 cm⁻¹, the sites with at least 15% of the kinetic energy are: S1 (79%) in the Ag line at 313 cm⁻¹; Ba2 (60%) and Zn (22%) in the B3g line at 55 cm⁻¹; S3 (78%) in the Ag line at 295 cm⁻¹. An element's sites are numbered in the structure's order.", "With a least direct gap of only 2.28 eV in r²SCAN+rVV10, the Raman strengths are rough, and in our test a gap of 1.2 eV gave ZnO the wrong strongest line. They grow fast as a gap narrows, so any error in the gap shows in them, and a laser of 2.33 eV that is near the real gap, or above it, gives other strengths, by resonance.", "A separate calculation of its harmonic spectrum, by frozen waves, found no imaginary mode at its own wavevectors."]}, "run_times": {"this_property": ["r²SCAN+rVV10 finite-difference Γ-point phonons with their ground state (24 atoms, 32 k-points): 4.5 min on 16 vCPUs (AMD EPYC).", "r²SCAN DFPT permittivity and Born charges with their ground state (24 atoms, 32 k-points, further k-points of its own for the field's response): 51 s on 16 vCPUs (AMD EPYC).", "r²SCAN DFPT Raman tensors and χ⁽²⁾ with their ground state (24 atoms, 24 k-points, 63-point k-mesh for the density and further k-points of its own for the field's response): 7.0 min on 16 vCPUs (AMD EPYC).", "Together these used 3.3 vCPU-hours."]}}